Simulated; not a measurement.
{"series": "Wet etching by HF, with 3 further water molecules: Si–SiH₃, with H or OH on the centre", "what_changes": "the number of OH groups on the centre", "about": "These values are gathered from the members' own records, and the series may have further members that aren't given here. A pair of members is compared in the methods that have both. The methods disagree on it if two put it in opposite orders, each by more than any stated margin, and it's otherwise too close to tell if one is within that margin. Signs are counted likewise. A percentage is null where the mean size is within the margin. Agreement between methods doesn't show that they're right.", "quantities": [{"quantity": "the free-energy barrier at 25 °C, in kJ/mol, as the largest rise from the separate reactants, their complex or an intermediate", "methods_and_checks": ["Each cluster is a free molecule, whose name gives the bond that breaks after a dash, or as atoms 1 and 2 of its SMILES, and one step's rate isn't a film's etch rate. The functionals' values are def2-TZVPD single points by PySCF 2.15.1, in SMD water unless another continuum is named, on B3LYP-D4's structures, which a learned potential proposed, and with B3LYP-D4's vibrations. Any CCSD(T) is Psi4 1.11's DLPNO, with MP2's correction to the basis limit and ωB97M-V's solvation. The separate reactants are the cluster alone, and the etchant with its waters, each at 1 mol/L but for water, which is pure. Every method's barrier is along the path whose top is the lowest found by ωB97M-V, though it may start from a minimum beside that path, and every method's highest free energy is on that same path, which needn't be the lowest by the other methods. These calculations missed their check against measurements. ωB97M-V's barriers are 13 kJ/mol (17%) off on average for molecules in water, and order 49 of 53 clearly different pairs rightly, but its differences are about as far off as the measured ones are large. Against films' etch rates it's 27 kJ/mol (30%) off for Si, Ge and their compounds, and 44 (54%) too low for metals' oxides. It orders only 24 of 35 clear pairs of films rightly, and wrongly makes nitride faster than silica in dilute HF, and Ge slower than Si in H₂O₂."], "members": [{"member": "SiH₃–SiH₃", "note": "Associative.", "ωB97M-V": 108.3, "PBE0-D3(BJ)": 107.5, "r²SCAN-D4": 104.2, "LC-ωPBE-D3(BJ)": 120.4, "CCSD(T)": 124.0, "ωB97M-V in C-PCM": 120.0}, {"member": "SiH₂(OH)–SiH₃", "note": "Associative.", "ωB97M-V": 82.5, "PBE0-D3(BJ)": 83.7, "r²SCAN-D4": 77.9, "LC-ωPBE-D3(BJ)": 99.1, "CCSD(T)": 94.9, "ωB97M-V in C-PCM": 92.2}, {"member": "SiH(OH)₂–SiH₃", "note": "Associative.", "ωB97M-V": 68.4, "PBE0-D3(BJ)": 69.9, "r²SCAN-D4": 64.4, "LC-ωPBE-D3(BJ)": 87.6, "CCSD(T)": 80.1, "ωB97M-V in C-PCM": 75.6}, {"member": "Si(OH)₃–SiH₃", "note": "Associative.", "ωB97M-V": 71.5, "PBE0-D3(BJ)": 73.0, "r²SCAN-D4": 67.6, "LC-ωPBE-D3(BJ)": 91.0, "CCSD(T)": 82.6, "ωB97M-V in C-PCM": 79.7}], "agreement": {"margin": 4.0, "all methods": {"on_each_member's_sign": {"agree": 4, "disagree": 0}, "on_each_pair's_order": {"agree": 5, "disagree": 0, "too_close_to_tell": 1}}, "PBE0-D3(BJ) against ωB97M-V": {"on_each_member's_sign": {"agree": 4, "disagree": 0}, "on_each_pair's_order": {"agree": 5, "disagree": 0, "too_close_to_tell": 1}, "mean_difference": 0.85, "mean_absolute_difference_as_percent_of_the_mean_size": 1.5, "mean_absolute_difference_in_changes_between_members_as_percent_of_their_mean_size": 5.5}, "r²SCAN-D4 against ωB97M-V": {"on_each_member's_sign": {"agree": 4, "disagree": 0}, "on_each_pair's_order": {"agree": 5, "disagree": 0, "too_close_to_tell": 1}, "mean_difference": -4.15, "mean_absolute_difference_as_percent_of_the_mean_size": 5.0, "mean_absolute_difference_in_changes_between_members_as_percent_of_their_mean_size": 1.7}, "LC-ωPBE-D3(BJ) against ωB97M-V": {"on_each_member's_sign": {"agree": 4, "disagree": 0}, "on_each_pair's_order": {"agree": 5, "disagree": 0, "too_close_to_tell": 1}, "mean_difference": 16.8, "mean_absolute_difference_as_percent_of_the_mean_size": 20.4, "mean_absolute_difference_in_changes_between_members_as_percent_of_their_mean_size": 19.0}, "CCSD(T) against ωB97M-V": {"on_each_member's_sign": {"agree": 4, "disagree": 0}, "on_each_pair's_order": {"agree": 5, "disagree": 0, "too_close_to_tell": 1}, "mean_difference": 12.7, "mean_absolute_difference_as_percent_of_the_mean_size": 15.4, "mean_absolute_difference_in_changes_between_members_as_percent_of_their_mean_size": 11.1}, "ωB97M-V in C-PCM against ωB97M-V": {"on_each_member's_sign": {"agree": 4, "disagree": 0}, "on_each_pair's_order": {"agree": 5, "disagree": 0, "too_close_to_tell": 1}, "mean_difference": 9.2, "mean_absolute_difference_as_percent_of_the_mean_size": 11.1, "mean_absolute_difference_in_changes_between_members_as_percent_of_their_mean_size": 11.5}}}, {"quantity": "the path's highest free energy above the separate reactants at 25 °C, in kJ/mol", "methods_and_checks": ["Each cluster is a free molecule, whose name gives the bond that breaks after a dash, or as atoms 1 and 2 of its SMILES, and one step's rate isn't a film's etch rate. The functionals' values are def2-TZVPD single points by PySCF 2.15.1, in SMD water unless another continuum is named, on B3LYP-D4's structures, which a learned potential proposed, and with B3LYP-D4's vibrations. Any CCSD(T) is Psi4 1.11's DLPNO, with MP2's correction to the basis limit and ωB97M-V's solvation. The separate reactants are the cluster alone, and the etchant with its waters, each at 1 mol/L but for water, which is pure. Every method's barrier is along the path whose top is the lowest found by ωB97M-V, though it may start from a minimum beside that path, and every method's highest free energy is on that same path, which needn't be the lowest by the other methods. These calculations missed their check against measurements. ωB97M-V's barriers are 13 kJ/mol (17%) off on average for molecules in water, and order 49 of 53 clearly different pairs rightly, but its differences are about as far off as the measured ones are large. Against films' etch rates it's 27 kJ/mol (30%) off for Si, Ge and their compounds, and 44 (54%) too low for metals' oxides. It orders only 24 of 35 clear pairs of films rightly, and wrongly makes nitride faster than silica in dilute HF, and Ge slower than Si in H₂O₂."], "members": [{"member": "SiH₃–SiH₃", "ωB97M-V": 108.3, "PBE0-D3(BJ)": 107.5, "r²SCAN-D4": 104.2, "LC-ωPBE-D3(BJ)": 120.4, "CCSD(T)": 124.0, "ωB97M-V in C-PCM": 120.0}, {"member": "SiH₂(OH)–SiH₃", "ωB97M-V": 82.5, "PBE0-D3(BJ)": 83.7, "r²SCAN-D4": 77.9, "LC-ωPBE-D3(BJ)": 99.1, "CCSD(T)": 94.9, "ωB97M-V in C-PCM": 92.2}, {"member": "SiH(OH)₂–SiH₃", "ωB97M-V": 68.4, "PBE0-D3(BJ)": 69.9, "r²SCAN-D4": 64.4, "LC-ωPBE-D3(BJ)": 87.6, "CCSD(T)": 80.1, "ωB97M-V in C-PCM": 75.6}, {"member": "Si(OH)₃–SiH₃", "ωB97M-V": 71.5, "PBE0-D3(BJ)": 73.0, "r²SCAN-D4": 67.6, "LC-ωPBE-D3(BJ)": 91.0, "CCSD(T)": 82.6, "ωB97M-V in C-PCM": 79.7}], "agreement": {"margin": 4.0, "all methods": {"on_each_member's_sign": {"agree": 4, "disagree": 0}, "on_each_pair's_order": {"agree": 5, "disagree": 0, "too_close_to_tell": 1}}, "PBE0-D3(BJ) against ωB97M-V": {"on_each_member's_sign": {"agree": 4, "disagree": 0}, "on_each_pair's_order": {"agree": 5, "disagree": 0, "too_close_to_tell": 1}, "mean_difference": 0.85, "mean_absolute_difference_as_percent_of_the_mean_size": 1.5, "mean_absolute_difference_in_changes_between_members_as_percent_of_their_mean_size": 5.5}, "r²SCAN-D4 against ωB97M-V": {"on_each_member's_sign": {"agree": 4, "disagree": 0}, "on_each_pair's_order": {"agree": 5, "disagree": 0, "too_close_to_tell": 1}, "mean_difference": -4.15, "mean_absolute_difference_as_percent_of_the_mean_size": 5.0, "mean_absolute_difference_in_changes_between_members_as_percent_of_their_mean_size": 1.7}, "LC-ωPBE-D3(BJ) against ωB97M-V": {"on_each_member's_sign": {"agree": 4, "disagree": 0}, "on_each_pair's_order": {"agree": 5, "disagree": 0, "too_close_to_tell": 1}, "mean_difference": 16.8, "mean_absolute_difference_as_percent_of_the_mean_size": 20.4, "mean_absolute_difference_in_changes_between_members_as_percent_of_their_mean_size": 19.0}, "CCSD(T) against ωB97M-V": {"on_each_member's_sign": {"agree": 4, "disagree": 0}, "on_each_pair's_order": {"agree": 5, "disagree": 0, "too_close_to_tell": 1}, "mean_difference": 12.7, "mean_absolute_difference_as_percent_of_the_mean_size": 15.4, "mean_absolute_difference_in_changes_between_members_as_percent_of_their_mean_size": 11.1}, "ωB97M-V in C-PCM against ωB97M-V": {"on_each_member's_sign": {"agree": 4, "disagree": 0}, "on_each_pair's_order": {"agree": 5, "disagree": 0, "too_close_to_tell": 1}, "mean_difference": 9.2, "mean_absolute_difference_as_percent_of_the_mean_size": 11.1, "mean_absolute_difference_in_changes_between_members_as_percent_of_their_mean_size": 11.5}}}, {"quantity": "the free energy of the whole reaction with the neutral reagent, between separate molecules with no explicit water at 25 °C, in kJ/mol", "methods_and_checks": ["Each cluster is a free molecule, whose name gives the bond that breaks after a dash, or as atoms 1 and 2 of its SMILES, and one step's rate isn't a film's etch rate. The functionals' values are def2-TZVPD single points by PySCF 2.15.1, in SMD water unless another continuum is named, on B3LYP-D4's structures, which a learned potential proposed, and with B3LYP-D4's vibrations. Any CCSD(T) is Psi4 1.11's DLPNO, with MP2's correction to the basis limit and ωB97M-V's solvation. The separate reactants are the cluster alone, and the etchant with its waters, each at 1 mol/L but for water, which is pure.", "Against eight measured equilibria, ωB97M-V's net reactions are 28 kJ/mol (109%) too favourable for the four in which HF replaces a borate's OH, and 6 (47%) off on average for the rest.", "Against the NBS tables (Wagman et al., J. Phys. Chem. Ref. Data 11, Suppl. 2, 1982), ωB97M-V in SMD hydrates a lone HF 14 kJ/mol (43%) too weakly, and a water 4 kJ/mol (16%) too strongly, which by itself makes the side with HF too high."], "members": [{"member": "SiH₃–SiH₃", "ωB97M-V": -116.2, "PBE0-D3(BJ)": -93.1, "r²SCAN-D4": -108.8, "LC-ωPBE-D3(BJ)": -101.3, "CCSD(T)": -111.1, "ωB97M-V in C-PCM": -117.5}, {"member": "SiH₂(OH)–SiH₃", "ωB97M-V": -153.3, "PBE0-D3(BJ)": -130.8, "r²SCAN-D4": -148.1, "LC-ωPBE-D3(BJ)": -138.0, "CCSD(T)": -148.4, "ωB97M-V in C-PCM": -154.7}, {"member": "SiH(OH)₂–SiH₃", "ωB97M-V": -168.2, "PBE0-D3(BJ)": -146.7, "r²SCAN-D4": -164.7, "LC-ωPBE-D3(BJ)": -153.0, "CCSD(T)": -164.0, "ωB97M-V in C-PCM": -169.7}, {"member": "Si(OH)₃–SiH₃", "ωB97M-V": -163.8, "PBE0-D3(BJ)": -142.8, "r²SCAN-D4": -160.7, "LC-ωPBE-D3(BJ)": -148.9, "CCSD(T)": -160.9, "ωB97M-V in C-PCM": -165.5}], "agreement": {"margin": 4.0, "all methods": {"on_each_member's_sign": {"agree": 4, "disagree": 0}, "on_each_pair's_order": {"agree": 5, "disagree": 0, "too_close_to_tell": 1}}, "PBE0-D3(BJ) against ωB97M-V": {"on_each_member's_sign": {"agree": 4, "disagree": 0}, "on_each_pair's_order": {"agree": 5, "disagree": 0, "too_close_to_tell": 1}, "mean_difference": 22.0, "mean_absolute_difference_as_percent_of_the_mean_size": 14.6, "mean_absolute_difference_in_changes_between_members_as_percent_of_their_mean_size": 4.4}, "r²SCAN-D4 against ωB97M-V": {"on_each_member's_sign": {"agree": 4, "disagree": 0}, "on_each_pair's_order": {"agree": 5, "disagree": 0, "too_close_to_tell": 1}, "mean_difference": 4.8, "mean_absolute_difference_as_percent_of_the_mean_size": 3.2, "mean_absolute_difference_in_changes_between_members_as_percent_of_their_mean_size": 8.8}, "LC-ωPBE-D3(BJ) against ωB97M-V": {"on_each_member's_sign": {"agree": 4, "disagree": 0}, "on_each_pair's_order": {"agree": 6, "disagree": 0}, "mean_difference": 15.1, "mean_absolute_difference_as_percent_of_the_mean_size": 10.0, "mean_absolute_difference_in_changes_between_members_as_percent_of_their_mean_size": 0.9}, "CCSD(T) against ωB97M-V": {"on_each_member's_sign": {"agree": 4, "disagree": 0}, "on_each_pair's_order": {"agree": 5, "disagree": 0, "too_close_to_tell": 1}, "mean_difference": 4.28, "mean_absolute_difference_as_percent_of_the_mean_size": 2.8, "mean_absolute_difference_in_changes_between_members_as_percent_of_their_mean_size": 4.4}, "ωB97M-V in C-PCM against ωB97M-V": {"on_each_member's_sign": {"agree": 4, "disagree": 0}, "on_each_pair's_order": {"agree": 6, "disagree": 0}, "mean_difference": -1.47, "mean_absolute_difference_as_percent_of_the_mean_size": 1.0, "mean_absolute_difference_in_changes_between_members_as_percent_of_their_mean_size": 0.8}}}]}